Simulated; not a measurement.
{"formula": "HfAs2O7", "space_group": "P2_1/c", "property": "spin–orbit splittings at the band edges", "method": {"name": "r²SCAN with spin–orbit coupling", "program": "dft", "known_error": "In our tests on 11 semiconductors with no atom heavier than tellurium, r²SCAN's split-off energies were typically 5% under the measured ones (in Carrier and Wei, arXiv:cond-mat/0403409), while its gaps are usually too narrow, and its spin splittings have had only one test against measurement (Sakano et al., arXiv:1205.3005)."}, "notes": ["The bands, and so the gap, were made self-consistent with spin–orbit coupling, with no atom moved.", "The crystal has an inversion, which with time reversal keeps every level twofold, so no band's spins are split.", "Coordinates of k are in the reciprocal axes of the conventional cell.", "The remaining notes are on the crystal's structure and ground state.", "The gap in r²SCAN is typically 20 to 30% too narrow, by our tests."], "structure": {"cell": {"a": 5.423, "b": 13.27, "c": 10.186, "beta": 121.48}, "sites": [["Hf", "4e", 0.1314, 0.1531, 0.345], ["As", "4e", 0.2828, 0.6865, 0.5653], ["As", "4e", 0.3901, 0.0204, 0.69], ["O", "4e", 0.0191, 0.6768, 0.3828], ["O", "4e", 0.1395, 0.5282, 0.2186], ["O", "4e", 0.1822, 0.7457, 0.1666], ["O", "4e", 0.2676, 0.1197, 0.5729], ["O", "4e", 0.3294, 0.5623, 0.6314], ["O", "4e", 0.4036, 0.2233, 0.9112], ["O", "4e", 0.4621, 0.0665, 0.3649]], "relaxed_in": "r²SCAN", "starting_structure": "a guess, made by putting other elements into another crystal's structure, and relaxing or resizing it with learned potentials"}, "values": {"r²SCAN_gap_without_the_coupling_eV": 4.98, "r²SCAN_gap_with_the_coupling_eV": 4.99, "valence_top_at": "near k = (0.08, 0, −0.08)", "conduction_bottom_at": "Γ", "valence_spin_splitting_meV": 0, "valence_spin_splitting_coefficient_α_eV_Å": 0, "conduction_spin_splitting_meV": 0, "conduction_spin_splitting_coefficient_α_eV_Å": 0}, "ground_state": {"method": "r²SCAN", "program": "dft", "energy_above_hull_meV_per_atom": 0, "magnetic_order": "none"}, "notes_on_the_results": {"notes": ["Without the coupling, neither edge is a threefold level that lies clear of the other bands, so no split-off energy is given."]}, "run_times": {"this_property": ["r²SCAN+SOC single point with band energies (40 atoms, 24 k-points, with a search for the band edges over many further k-points): 49 s on 16 vCPUs (AMD EPYC)."]}}